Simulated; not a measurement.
{"formula": "NaSr3PtO6", "space_group": "R-3c", "property": "plasma frequency and Fermi velocity", "method": {"name": "r²SCAN", "program": "The DFT code and BoltzTraP2 26.3.1", "known_error": "In our tests on 28 metals, its plasma frequencies missed the measured ones by 13% in the median and were mostly too high, most of all in the magnets Fe and FeSn, at 1.7 and 2.6 times the measured."}, "notes": ["BoltzTraP2 interpolated the bands from 3668 irreducible k-points. The sums over the Fermi surface are at 300 K, without spin–orbit coupling. The plasma frequency is Drude's, unscreened. All electrons are taken to have one mean free path λ, which isn't calculated. Correlations that make electrons heavier are left out.", "These are the figures of the magnetic order that is given, and can change much with that order.", "The remaining notes are on the crystal's structure and ground state.", "Without a U, r²SCAN can turn an insulating oxide or halide with moments into a metal.", "The magnetic orders were compared without spin–orbit coupling, which is strong on Pt, and can change which is lowest.", "r²SCAN can give a metal moments that are too large, or that the real one lacks, and can choose the wrong order."], "caution": "The crystal's structure or ground state is in some doubt; see the notes after the results.", "values": {"plasma_frequency_eV": 1.03, "rms_fermi_velocity_1e5_m_per_s": 1.2, "resistivity_times_mean_free_path_1e-16_ohm_m2": 59.7, "lowest_plasma_frequency_eV": 1.03, "highest_plasma_frequency_eV": 1.04, "resistivity_times_mean_free_path_along_best_axis_1e-16_ohm_m2": 56.7, "resistivity_times_mean_free_path_along_worst_axis_1e-16_ohm_m2": 66.6, "spin_polarisation_of_current_percent": -99}, "structure": {"cell": {"a": 9.624, "c": 11.558}, "sites": [["Na", "6a", 0, 0, 0.25], ["Sr", "18e", 0.3591, 0, 0.25], ["Pt", "6b", 0, 0, 0], ["O", "36f", 0.0233, 0.18, 0.3992]], "relaxed_in": "r²SCAN", "starting_structure": "a calculated one from the Open Quantum Materials Database"}, "ground_state": {"method": "r²SCAN", "program": "dft", "energy_above_hull_meV_per_atom": 0, "magnetic_order": "ferromagnetic"}, "notes_on_the_results": {"notes": ["The plasma frequency is 1.04 eV in the ab plane and 1.03 along c, with a root mean square of 1.03.", "The resistivity times λ is 56.7 × 10⁻¹⁶ Ω m² in the ab plane and 66.6 along c, with a harmonic mean of 59.7.", "The mean plasma frequency is 0.08 eV for the majority spin and 1.03 eV for the minority spin, which add in squares. In these sums the two spins have 0.00 and 0.40 states per eV and atom. With one relaxation time, the current's spin polarisation is 99%, in favour of the minority spin.", "The remaining notes are on the crystal's structure and ground state.", "The Pt ions lie on a symmetry axis and, by a rough count from the net moment, may have their d level partly filled. Uniform strains that split it led to no clearly lower state, but no run started from a Jahn–Teller distortion that alternates from ion to ion. So r²SCAN could have missed a gap that needs such a distortion, or an order of the orbitals or charges.", "The ground state's Fermi level lies about 0.3 eV below a gap of about 2.8 eV, with 2 holes between them for every 22 atoms."]}, "run_times": {"this_property": ["r²SCAN single point with band energies, 18 runs (22 atoms, 8×8×8 k-mesh, spin-polarised): from 19 s (bands at 35 k-points) to 2.7 min (bands at 612 k-points) on 16 vCPUs, summing to 25 min.", "BoltzTraP2, band interpolation and Boltzmann transport, 5 runs (22 atoms): from 2 s (12 bands, 35 irreducible k-points) to 15 s (11 bands, 1,340 irreducible k-points) on 4 vCPUs (AMD EPYC), summing to 28 s.", "BoltzTraP2, band interpolation and Boltzmann transport (22 atoms, 11 bands, 3,668 irreducible k-points): 53 s on 32 vCPUs (Intel Xeon).", "Together these used 7.1 vCPU-hours."]}}